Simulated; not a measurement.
{"material": "amorphous Hf₉₃Ti₇ oxide", "nominal_atomic_percent": {"Hf": 31.0, "O": 66.67, "Ti": 2.33}, "how_its_cells_were_made": "The learned potential PET-MAD-S 1.6 cooled 6 melts of about 100 atoms (starting temperature 4300 to 4500 K) at 95 to 280 K/ps, with its pressure corrected to DFT's, to 45% of their starting temperature, and then to 300 K in a few ps. VASP, in r²SCAN+rVV10 without spin, then relaxed each glass's atoms and volume at 0 K. Springs kept the hot anions from pairing. So fast a quench leaves more disorder than a real glass has, and the composition may really crystallise or unmix.", "cell": "Number 5 of 6. One cell's values scatter about the glass's.", "atoms_in_the_cell": {"Hf": 31, "O": 68, "Ti": 3}, "structure": {"method": "A learned potential's quench, last relaxed in r²SCAN+rVV10 by our DFT code.", "cubic_cell_side_angstrom": 10.766, "positions_angstrom": {"Hf": [[9.77, 6.87, 7.88], [2.75, 3.96, 6.17], [9.06, 9.92, 6.48], [1.73, 9.58, 6.85], [0.53, 8.76, 1.96], [3.19, 0.34, 1.32], [2.97, 7.86, 10.49], [0.23, 1.83, 6.92], [3.24, 8.78, 4.14], [1.11, 0.81, 3.75], [9.17, 0.53, 1.31], [0.79, 2.42, 0.2], [7.9, 4.58, 9.82], [6.39, 1.96, 1.46], [5.56, 4.38, 7.7], [3.97, 3.48, 3.12], [8.69, 7.19, 4.04], [3.97, 4.75, 10.74], [6.99, 10.06, 4.06], [4.0, 7.3, 7.57], [1.83, 5.99, 2.91], [3.16, 1.38, 8.55], [0.68, 4.59, 8.91], [5.97, 9.81, 10.73], [10.21, 4.16, 5.02], [0.05, 9.78, 9.57], [8.52, 7.71, 0.25], [9.26, 4.28, 1.86], [5.75, 6.77, 2.47], [7.67, 1.81, 7.01], [4.02, 1.02, 5.35]], "O": [[7.62, 9.0, 9.7], [4.7, 3.07, 1.14], [10.62, 8.91, 7.52], [4.59, 6.5, 0.81], [7.62, 5.68, 3.14], [5.32, 4.98, 3.45], [2.62, 1.35, 10.44], [8.81, 9.12, 4.63], [4.92, 0.43, 9.29], [9.94, 2.35, 1.72], [0.58, 2.46, 4.68], [3.89, 3.27, 8.17], [5.82, 4.67, 9.75], [3.36, 1.46, 3.37], [7.9, 6.61, 9.21], [9.6, 7.58, 2.31], [9.48, 4.9, 8.47], [7.61, 0.48, 2.65], [5.18, 0.38, 1.45], [0.89, 6.3, 7.94], [2.4, 1.9, 6.56], [10.48, 10.5, 2.8], [1.33, 0.17, 8.31], [10.41, 0.83, 10.42], [3.47, 6.23, 9.32], [9.28, 2.87, 6.31], [1.54, 1.56, 1.87], [6.73, 7.99, 3.84], [8.65, 3.57, 3.8], [1.47, 9.46, 0.15], [5.48, 8.65, 6.79], [7.65, 3.39, 0.78], [7.22, 3.19, 8.39], [7.84, 0.53, 5.38], [3.61, 10.59, 7.13], [2.43, 4.68, 4.34], [6.7, 3.89, 5.96], [1.66, 7.11, 1.15], [2.87, 8.06, 5.99], [4.94, 10.13, 4.37], [8.27, 8.05, 7.0], [2.27, 9.84, 2.62], [6.06, 2.56, 3.38], [4.02, 9.29, 0.59], [2.09, 4.09, 10.3], [5.22, 8.59, 9.14], [3.93, 7.19, 3.25], [9.67, 9.43, 0.64], [8.43, 5.76, 0.7], [0.0, 5.04, 3.08], [3.91, 5.44, 6.72], [5.59, 1.26, 6.67], [2.53, 8.52, 8.56], [5.92, 6.36, 7.72], [7.42, 0.63, 0.18], [1.3, 7.81, 3.71], [9.58, 6.08, 5.53], [0.78, 4.03, 6.72], [2.37, 10.48, 5.03], [0.83, 2.55, 8.76], [4.23, 3.04, 5.17], [9.38, 0.82, 7.75], [2.95, 4.7, 1.86], [10.34, 4.13, 10.76], [7.26, 10.4, 7.64], [6.71, 8.27, 1.22], [0.12, 0.03, 5.78], [10.17, 7.75, 9.71]], "Ti": [[5.44, 10.32, 7.68], [6.86, 7.93, 8.25], [6.85, 4.05, 4.17]]}}, "density": {"method": "The volume that VASP's r²SCAN+rVV10 gave after the learned potential's quench.", "known_error": "It was 4% from the measured density (root mean square) in 45 oxide glasses and dense films.", "g_per_cm3": 9.0}, "thermal_conductivity": {"method": "Calculated by the harmonic theory of Allen and Feldman, in r²SCAN+rVV10 without spin, by our plane-wave PAW DFT code. That relaxed the cell's atoms again at its volume, to 0.003 eV/Å, and found its force constants by perturbation theory, at 500 eV and Γ. They were interpolated to 4×4×4 wavevectors, with the long-ranged forces of the Born charges. A mode's diffusivity sums its couplings to the others by the heat flux, and we gave that sum's delta function a Gaussian's standard deviation of 1.1 meV, which is four spacings of the lower half of the modes. The modes have Bose–Einstein statistics, and the structure is frozen at every temperature. Anharmonicity, the long free paths of sound waves, any electrons' heat and a film's interfaces are left out.", "known_error": "It usually reads low, and it failed its check on films. For about 55 bulk oxide glasses at room temperature, it gave a median 0.8 of the measured value, and 0.65 to 1.1 for eight in ten. About a quarter of those were measured as diffusivities, which we multiplied by our own heat capacities. For 19 oxide and nitride films the median was 0.8 too, but that range was 0.5 to 1.6, and it predicted the changes between one laboratory's films no better than assuming none. In–Zn and In–Ga–Zn oxides read 0.45 to 0.75, and no oxide of Hf or Zr could be checked. Other temperatures are nearly unchecked, and the cold values can be much lower still, as Si₃N₄'s was at 100 K.", "at_300_k_w_per_m_k": 0.842, "along_x_y_and_z_at_300_k_w_per_m_k": [0.853, 0.864, 0.81], "by_temperature_w_per_m_k": {"100 K": 0.399, "150 K": 0.558, "200 K": 0.682, "250 K": 0.775, "300 K": 0.842, "400 K": 0.927, "500 K": 0.975, "600 K": 1.0}}, "dielectric_response": {"method": "Perturbation theory in r²SCAN+rVV10 by our DFT code, on a shifted 2×2×2 mesh, with the ions' part from the harmonic modes at Γ. One soft mode can dominate that part in a cell.", "known_error": "These weren't themselves checked against measurements. In 356 oxide cells both constants were a median 2% above those of a method in VASP, whose static constant erred by about 25% against measured oxides. That one was 1.6 to 1.8 times too high for five of nine films with much La or Zr, and only 0.4 to 0.6 of the four highest measured constants, those of Nb₂O₅, SrTa₂O₆, LaLuO₃ and a bismuth borate.", "electronic_dielectric_constant": 4.46, "static_dielectric_constant": 19.8, "mean_born_charges_e": {"Hf": 5.03, "O": -2.49, "Ti": 4.46}}, "notes_on_the_results": {"remarks": ["1 of the 6 melts showed Bragg peaks at first, and ended amorphous only when cooled again, faster."]}, "run_times": ["r²SCAN+rVV10 relaxation, perturbation theory with a field and Allen–Feldman sums in our DFT code (102 atoms): 830 s on 16 vCPUs (AMD EPYC)."]}